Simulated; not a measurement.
{"formula": "Si3N4", "space_group": "P6_3/m", "property": "point defect", "of": {"defect": "P on N's site", "site": ["N", "6h", 0.3303, 0.2991, 0.25]}, "method": {"name": "DD-RSH-CAM supercell at one k-point, with the atoms relaxed from where r²SCAN left them after a search in PBEsol, and corrected for its size, with r²SCAN's changes of energy in a larger supercell of 168 atoms", "program": "VASP 6.6.1, with our DFT code for the band gap and the permittivities, and pydefect 0.10.1 for the correction", "known_error": "This sort of defect wasn't checked systematically, but donors' levels deeper than 0.1 eV were 0.4 eV from measured ones on average, and anion vacancies' 0.2 eV; those tests had no larger supercell and no relaxation in the hybrid."}, "notes": ["No charge more positive than +4 was calculated, though it may reach one, so a level may be missing. An electron that might trap itself beside it wasn't sought. Only the nearest neighbours are listed, so longer bonds may be left out. An element's sites are numbered in the order in which the structure lists them.", "The remaining notes are on the crystal's structure and ground state.", "The gap in r²SCAN is typically 20 to 30% too narrow, by our tests."], "caution": "Some of these results are doubtful; see the notes after them.", "structure": {"cell": {"a": 7.606, "c": 2.906}, "sites": [["Si", "6h", 0.1755, 0.4061, 0.25], ["N", "2c", "1/3", "2/3", 0.25], ["N", "6h", 0.3303, 0.2991, 0.25]], "relaxed_in": "r²SCAN", "starting_structure": "a measured one from the Crystallography Open Database"}, "values": {"host_band_gap_eV": 6.92, "stable_charges": null, "transition_levels": [{"charges": "+4/+3", "above_valence_band_eV": 0.15, "below_conduction_band_eV": 6.76}, {"charges": "+3/+2", "above_valence_band_eV": 0.38, "below_conduction_band_eV": 6.54}, {"charges": "+2/+1", "above_valence_band_eV": 0.42, "below_conduction_band_eV": 6.5}, {"charges": "+1/0", "above_valence_band_eV": 1.54, "below_conduction_band_eV": 5.37}, {"charges": "0/-2", "above_valence_band_eV": 5.82, "below_conduction_band_eV": 1.1}, {"charges": "-2/-4", "above_valence_band_eV": null, "below_conduction_band_eV": null}], "capture_of_a_carrier": {"charge_before": 1, "captures": "electron", "zero_phonon_line_eV": 5.37, "relaxation_energy_eV": 1.19, "mean_phonon_energy_meV": 65, "huang_rhys_factor": 18.3, "classical_barrier_to_nonradiative_capture_eV": 3.7, "emission_peak_if_radiative_eV": 4.19, "emission_width_at_300_K_eV": 0.71}}, "ground_state": {"method": "r²SCAN", "program": "our DFT code", "energy_above_hull_meV_per_atom": 0, "magnetic_order": "none"}, "notes_on_the_results": {"notes": ["Charges from +4 to −4 were calculated, in a supercell of 84 atoms whose images lie 9.6 Å apart. There, at one mean-value k-point, away from Γ, VASP relaxed 63 defect structures with PBEsol, and then, with r²SCAN, the best at each charge that the defect held. A relaxation stops, often at its first step in the second functional, once it is predicted to gain under 4 meV more in the first or 8 meV in the second, and that gain is counted. One that runs out of steps may have up to 50 meV left. The size correction (after Kumagai and Oba) uses a static permittivity of 7.7. Each of two sites of N had its own search through the charges. The numbers here are for the site N2, on which the defect costs least in r²SCAN, to within 0.1 eV, in mid-gap.", "VASP then relaxed the perfect cell and nine of the defect's structures in DD-RSH-CAM, on the same lattice. The perfect cell's atoms moved by up to 0.01 Å, which gained 0.00 eV, and the defect's structures were given the same moves beforehand. The valence-band top is the perfect cell's highest level, moved by r²SCAN's step from its k-point to the true top. The gap of 6.92 eV is DD-RSH-CAM's by our DFT code on r²SCAN's structure, plus the 0.01 eV by which relaxing widened it at the cell's k-point. DD-RSH-CAM's share of exact exchange falls from 100% at short range to 25% at long range, which is the inverse of the crystal's electronic permittivity, and is half way between at 0.3 Å.", "The study in r²SCAN has these doubts. At a charge of −4, but for the move of the conduction-band bottom to HSE06's, electrons are bound hardly more deeply than in the perfect crystal, if at all, and may lie on the host. So that charge isn't counted. Whether a charge more negative than −2 is stable isn't known, since that turns on an energy that this method can't give. The hybrid started only from its structures, so a level beside a charge of −4 isn't settled here either.", "With r²SCAN, VASP also relaxed the states that are stable or nearly so in a larger supercell, of 168 atoms whose images lie 13.2 Å apart, and corrected them likewise. That changed their energies by +0.07 eV at +2, −0.03 eV at +1, −0.03 eV at 0, −0.04 eV at −1, 0.00 eV at −2, +0.01 eV at −3 and −0.03 eV at −4. DD-RSH-CAM wasn't run in that cell, and its energies at those charges are given the same changes. A still larger cell might move a level by up to as much again, either way.", "As the Fermi level rises through the gap, the defect's charge seems to go from +4 to +3, then +2, then +1, then 0, then −2, then −4. (+4/+3) lies 0.15 eV above the valence-band top and 6.76 eV below the conduction-band bottom. (+3/+2) lies 0.38 eV above the valence-band top and 6.54 eV below the conduction-band bottom. (+2/+1) lies 0.42 eV above the valence-band top and 6.50 eV below the conduction-band bottom. (+1/0) lies 1.54 eV above the valence-band top and 5.37 eV below the conduction-band bottom. (0/−2) lies 5.82 eV above the valence-band top and 1.10 eV below the conduction-band bottom. It takes more than one electron at once (negative U), and there the charge −1 lies 0.25 eV higher. (−2/−4) isn't settled, and came out 6.62 eV above the valence-band top and 0.30 eV below the conduction-band bottom. It takes more than one electron at once (negative U), and there the charge −3 lies 0.41 eV higher.", "Counting from the valence-band top, the study from r²SCAN's energies, in HSE06's gap of 5.8 eV, has (+2/+1) at 0.03 eV; (+1/0) at 0.96 eV; (0/−2) at 5.09 eV; (−2/−4) at 5.70 eV. That puts (+2/+1) 5.74 eV, (+1/0) 4.81 eV, (0/−2) 0.68 eV and (−2/−4) 0.07 eV below HSE06's conduction-band bottom. Not all of that study's levels are settled.", "At a charge of 0, it has 3 Si at 2.10 Å, where N had 3 Si at 1.74 Å, and lies 0.7 Å off the site. At a charge of +1, with one unpaired electron and 66% of the atoms' spin on one P, it has 3 Si at 2.11 to 2.19 Å, where N had 3 Si at 1.74 Å. At a charge of −2, it has 3 Si at 2.11 to 2.15 Å, where N had 3 Si at 1.74 Å, and lies 0.7 Å off the site. At a charge of +2, it has 2 Si at 2.22 Å and 4 N at 2.52 to 2.68 Å, where N had 3 Si at 1.74 Å and 3 N at 2.81 Å, and lies 1.1 Å off the site, and one Si atom has moved 1.0 Å away from the defect's site. At a charge of +3, with one unpaired electron and 60% of the atoms' spin on one P and one N, it has 1 N at 1.90 Å and 1 Si at 2.30 Å, where N had 3 Si at 1.74 Å, and lies 1.4 Å off the site, and one Si atom has moved 1.0 Å away from the defect's site.", "The defect's own relaxation in DD-RSH-CAM gained 0.08 eV at +4, 0.21 eV at +3, 0.04 eV at +2, 0.02 eV at +1, 0.02 eV at 0, 0.03 eV at −1, 0.03 eV at −2, 0.03 eV at −3 and 0.04 eV at −4.", "At a charge of +1 the defect can capture an electron from the conduction-band bottom, which frees 5.37 eV. The atoms then move, by 4.2 amu^½ Å in mass-weighted distance, and give 1.19 eV to phonons, so the emission peaks at 4.19 eV. Of that relaxation, 0.25 eV is the correction for the cell's size, mostly for the ions' polarisation beyond it. The motion and its forces are only those within the cell. By the forces that set off that motion, the phonons' mean energy is 65 meV, and so the Huang–Rhys factor is 18. That makes the band 0.65 eV wide at half its height in the cold, and 0.71 eV at 300 K. The two states' parabolas cross 3.7 eV up, which is the classical barrier to capture without light. Any error in DD-RSH-CAM's gap passes into these energies. Stiff modes rule the phonons' mean energy, so the Huang–Rhys factor is a lower bound. This hybrid's light wasn't checked against measurement.", "That near the valence-band top, and at so high a charge, (+4/+3) may not lie in the gap at all, given the error of the correction for the cell's size. That near the conduction-band bottom, and at so high a charge, (−2/−4) may not lie in the gap at all, given the error of the correction for the cell's size.", "The levels on the other site are only for information, and are from r²SCAN's energies in the first supercell, counted from HSE06's valence-band top. On N1 it costs 0.39 eV more in mid-gap, and has (+2/+1) at 1.65 eV; (+1/0) at 2.18 eV; (0/−2) at 5.09 eV.", "The charges +3 and +2 are stable by 0.12 eV at most, which is within this method's error, so they may not all be stable. In the study in r²SCAN, the last hole at a charge of +4, +3 and +2 is bound hardly more deeply, if at all, than one that traps itself in the perfect crystal, which gains 0.16 eV with its self-interaction avoided. So it may belong or pass to the host, and those charges may not be stable."]}, "run_times": {"this_property": ["Our DFT code, r²SCAN DFPT permittivity and Born charges with their ground state (14 atoms, 72 k-points, 72-point k-mesh for the density and further k-points of its own for the field's response): 6 s on 16 vCPUs (Intel Xeon).", "Our DFT code, RPA@r²SCAN dielectric matrix at one q-point with its ground state (14 atoms, 3 k-points, 1,307 empty bands, 150 eV screening cutoff): 10 s on 16 vCPUs (AMD EPYC).", "Our DFT code, DD-RSH-CAM single point (14 atoms, 63 k-points): 14 s on 16 vCPUs (AMD EPYC).", "Our DFT code, DD-RSH-CAM's screened stand-in single point with band energies (14 atoms, 63 k-points, bands at 6 k-points): 41 s on 16 vCPUs (AMD EPYC).", "Our DFT code, r²SCAN single point (14 atoms, 72 k-points): 5 s on 4 vCPUs (AMD EPYC).", "Our DFT code, HSE06 single point with band energies (14 atoms, 63 k-points, bands at 6 k-points): 34 s on 16 vCPUs (AMD EPYC).", "Our DFT code, r²SCAN single point with band energies (14 atoms, 160 k-points, bands at 4 k-points): 6 s on 4 vCPUs (AMD EPYC).", "Our DFT code, r²SCAN DFPT Γ-point phonons, permittivity and Born charges with their ground state (14 atoms, 72 k-points, 72-point k-mesh for the density and further k-points of its own for the field's response): 18 s on 16 vCPUs (AMD EPYC).", "pydefect, finite-size charge corrections, 87 runs: 2 to 5 s each on 4 vCPUs, summing to 3.2 min.", "Its runs, timed or not, include those on the perfect crystal, and the semilocal search for the defect's structures."]}}